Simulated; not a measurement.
{"formula": "La3PtAu3", "space_group": "C2/m", "property": "plasma frequency and Fermi velocity", "method": {"name": "r²SCAN", "program": "The DFT code and BoltzTraP2 26.3.1", "known_error": "In our tests on 28 metals, its plasma frequencies missed the measured ones by 13% in the median and were mostly too high, most of all in the magnets Fe and FeSn, at 1.7 and 2.6 times the measured."}, "notes": ["BoltzTraP2 interpolated the bands from 3727 irreducible k-points. The sums over the Fermi surface are at 300 K, without spin–orbit coupling. The plasma frequency is Drude's, unscreened. All electrons are taken to have one mean free path λ, which isn't calculated. Correlations that make electrons heavier are left out."], "structure": {"cell": {"a": 11.312, "b": 4.112, "c": 16.404, "beta": 106.65}, "sites": [["La", "4i", 0.0611, 0, 0.3966], ["La", "4i", 0.1008, 0, 0.9225], ["La", "4i", 0.2393, 0, 0.2327], ["Pt", "4i", 0.2677, 0, 0.6384], ["Au", "4i", 0.3771, 0, 0.4498], ["Au", "4i", 0.3797, 0, 0.9254], ["Au", "4i", 0.4889, 0, 0.7731]], "relaxed_in": "r²SCAN", "starting_structure": "a calculated one from the Alexandria database"}, "values": {"plasma_frequency_eV": 3.01, "rms_fermi_velocity_1e5_m_per_s": 3.8, "resistivity_times_mean_free_path_1e-16_ohm_m2": 22.2, "lowest_plasma_frequency_eV": 2.5, "highest_plasma_frequency_eV": 3.57, "resistivity_times_mean_free_path_along_best_axis_1e-16_ohm_m2": 15.9, "resistivity_times_mean_free_path_along_worst_axis_1e-16_ohm_m2": 29.9}, "ground_state": {"method": "r²SCAN", "program": "dft", "energy_above_hull_meV_per_atom": 27, "magnetic_order": "none"}, "notes_on_the_results": {"notes": ["The plasma frequency is 3.57 eV along b, 2.85 along c and 2.50 normal to the bc plane, with a root mean square of 3.01. On their own k-mesh, these sums have 0.63 states per eV and atom at the Fermi level.", "The resistivity times λ is 15.9 × 10⁻¹⁶ Ω m² along b, 25.8 at 3° from c and 29.9 at 3° from the normal to the bc plane, with a harmonic mean of 22.2."]}, "run_times": {"this_property": ["r²SCAN single point with band energies, 14 runs (14 atoms, 120 k-points): from 22 s (bands at 64 k-points) to 86 s (bands at 746 k-points) on 16 vCPUs (AMD EPYC), summing to 14 min.", "BoltzTraP2, band interpolation and Boltzmann transport, 4 runs (14 atoms, 10 bands): from 2 s (64 irreducible k-points) to 9 s (1,202 irreducible k-points) on 4 vCPUs (AMD EPYC), summing to 18 s.", "BoltzTraP2, band interpolation and Boltzmann transport (14 atoms, 10 bands, 3,727 irreducible k-points): 61 s on 32 vCPUs (AMD EPYC).", "Together these used 4.3 vCPU-hours."]}}